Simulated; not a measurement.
{"formula": "Ta2CrFe", "space_group": "P4/mmm", "property": "magnetic ground state among collinear orders", "method": {"name": "r²SCAN", "program": "dft", "known_error": "On metals of V to Ni other than oxides and halides in our tests, it told rightly whether a magnet has a net moment or is an antiferromagnet in 82 of 96, made strong magnets' net moments 14% too large on average, and gave moments to 13 of 22 that have no magnetic order. Its competing phases and elements may have used any of our builds. Put on one zero, their energies agreed within 0.13 meV per atom in nine of ten, but about one magnetic run in fifty ended in another state."}, "notes": ["The moments are spins alone, and a site's is that within a sphere whose radius is about 0.4 of its atom's shortest bond.", "The values with spin–orbit coupling rest on a further run, with no atom moved and the spins started along c. All the others leave it out.", "r²SCAN puts the magnetic metals Cr, Fe and Co too low in energy beside many of their compounds, so one that has been made can seem unstable, most of all where that element is among its competing phases.", "Plain r²SCAN's moments in the antiferromagnetic metals that we tested were about right where the measured ones are large, but 1 to 2 μB too high where those are about 2 μB or less. Plain r²SCAN also gives moments, small or large, to many metals that have no magnetic order."], "caution": "Some of these results are doubtful; see the notes after them.", "values": {"magnetic_order": "antiferromagnetic", "kind_of_order_is_decided_in_this_method": true, "net_moment_μB_per_formula_unit": 0.0, "site_moments_μB": {"Fe": [1.14, -1.14]}, "with_spin_orbit": {"sizes_of_spin_moments_μB": {"Fe": 1.16}}, "without_it_on_the_same_k_points": {"sizes_of_spin_moments_μB": {"Fe": 1.17}}, "list_of_orders": [{"order": "the ground state's order (spins opposed in none of the Fe–Fe pairs at 3.08 Å and all at 4.32 Å)", "energy_meV_per_magnetic_atom": -15.4}, {"order": "parallel spins (0.5 μB on Cr)", "energy_meV_per_magnetic_atom": 0}, {"order": "spins opposed in none of the Fe–Fe pairs at 3.08 Å and half at 4.32 Å", "energy_meV_per_magnetic_atom": 7.3}, {"order": "spins opposed in all of the Fe–Fe pairs at 3.08 Å and all at 4.32 Å (0.9 μB on Fe)", "energy_meV_per_magnetic_atom": 32}]}, "structure": {"cell": {"a": 4.322, "c": 3.071}, "sites": [["Ta", "2e", 0, 0.5, 0.5], ["Cr", "1a", 0, 0, 0], ["Fe", "1c", 0.5, 0.5, 0]], "relaxed_in": "r²SCAN", "starting_structure": "a calculated one from the Open Quantum Materials Database"}, "ground_state": {"method": "r²SCAN", "program": "dft", "energy_above_hull_meV_per_atom": 56}, "notes_on_the_results": {"notes": ["By their coarse meshes of k-points, the list's energies can be several meV off.", "Spins are parallel out to 3.07 Å, and opposed in all of the Fe–Fe pairs at 4.32 Å and in all at 5.30 Å. The spins form alternating (110) layers, 3.1 Å apart.", "This is the lowest state found from 19 collinear starts. The list's distances and energies, per Fe, are from rougher runs with fewer k-points, on the structure relaxed from parallel spins. With the two compared states relaxed and with the full k-points, this state lies 15.1 meV per Fe below parallel spins. The list leaves out further states, from +43 up."]}}